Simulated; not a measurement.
{"formula": "Ba4Bi2O", "space_group": "P2_1/m", "property": "electric field gradients and quadrupole couplings", "method": {"name": "r²SCAN+rVV10", "program": "dft", "known_error": "In our tests on 74 crystals, 83 quadrupole couplings of various elements lay typically 10% from the measured ones, and within 25% four times in five, though small ones can be far off."}, "notes": ["The gradients are for atoms at rest. Vzz is the tensor's principal value of largest size. A coupling is the size of eQVzz/h, for the isotope's tabulated quadrupole moment Q (Stone, IAEA, INDC(NDS)-0833, 2021, and for Bi arXiv:2503.19488). A site's number counts its element's sites in the structure's order. The gradients are calculated with harder PAW data than usual, which can change the gradients at elements other than Bi by about a tenth.", "Spin–orbit coupling is left out, which can move the gradients at and beside Bi. In our tests it moved some heavy elements' by next to nothing, and Bi's in Bi₂Se₃ by over half.", "The remaining notes are on the crystal's structure and ground state.", "The ground state's two gaps alone don't show whether spin–orbit coupling has inverted the bands.", "Without spin–orbit coupling, the gap in r²SCAN+rVV10 of a compound of Pb, Bi or Po can be far wider than the real one, as it is in PbTe and Bi₂Te₃.", "With spin–orbit coupling a gap in r²SCAN+rVV10 is usually too narrow, unless the bands are inverted, so it needn't be nearer the real one than the gap without."], "caution": "Some of these results are doubtful; see the notes after them.", "values": {"sites": {"Ba1": {"Vzz_1e21_V_per_m2": -19.5, "asymmetry": 0.4, "isotope": "137Ba", "quadrupole_coupling_size_MHz": 111, "highest_NQR_line_MHz": 57.1}, "Ba2": {"Vzz_1e21_V_per_m2": -15.2, "asymmetry": 0.4, "isotope": "137Ba", "quadrupole_coupling_size_MHz": 86.8, "highest_NQR_line_MHz": 44.5}, "Ba3": {"Vzz_1e21_V_per_m2": -3.55, "asymmetry": 0.6, "isotope": "137Ba", "quadrupole_coupling_size_MHz": 20.2, "highest_NQR_line_MHz": 10.7}, "Bi1": {"Vzz_1e21_V_per_m2": 15.1, "asymmetry": 0.46, "Vzz_axis": "along b", "isotope": "209Bi", "quadrupole_coupling_size_MHz": 154, "highest_NQR_line_MHz": 25.3}, "Bi2": {"Vzz_1e21_V_per_m2": -24.8, "asymmetry": 0.94, "Vzz_axis": "at 32° to its shortest bond (to Ba)", "isotope": "209Bi", "quadrupole_coupling_size_MHz": 254, "highest_NQR_line_MHz": 39.0}, "O": {"Vzz_1e21_V_per_m2": -0.66, "asymmetry": 0.02, "isotope": "17O", "quadrupole_coupling_size_MHz": 0.406, "highest_NQR_line_MHz": 0.122}}}, "structure": {"cell": {"a": 7.297, "b": 7.651, "c": 10.478, "beta": 111.38}, "sites": [["Ba", "2e", 0.0863, 0.25, 0.3512], ["Ba", "2e", 0.1312, 0.25, 0.9513], ["Ba", "4f", 0.4808, 0.5025, 0.731], ["Bi", "2e", 0.7009, 0.25, 0.0391], ["Bi", "2e", 0.8061, 0.25, 0.5858], ["O", "2e", 0.2983, 0.25, 0.2117]], "relaxed_in": "r²SCAN+rVV10", "starting_structure": "a calculated one from the Alexandria database"}, "ground_state": {"method": "r²SCAN+rVV10", "program": "dft", "energy_above_hull_meV_per_atom": 51, "magnetic_order": "none"}, "notes_on_the_results": {"notes": ["By Löwdin's projections, Bi1's p orbital along the axis of Vzz holds 1.30 electrons, and the two across it 1.31 each on average; Bi2's p orbital along the axis of Vzz holds 1.36 electrons, and the two across it 1.32 each on average. These counts move charge from anions to cations, so they compare only between sites with like neighbours, and to about 0.03 electron. In our tests an imbalance of under 0.2 electron followed the gradient poorly.", "Where the asymmetry is near 1, Vzz's sign and axis say little.", "The remaining notes are on the crystal's structure and ground state.", "The crystal lies 51 meV per atom above another structure of this formula, one from the Materials Project in space group I4mm."]}, "run_times": {"this_property": ["r²SCAN+rVV10 single point with electric field gradients (14 atoms, 72 k-points, 800 eV cutoff): 31 s on 16 vCPUs (AMD EPYC).", "r²SCAN+rVV10 single point (14 atoms, 72 k-points): 14 s on 16 vCPUs (AMD EPYC).", "Together these used 12 vCPU-minutes."]}}